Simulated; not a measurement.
{"formula": "Ca4GaSn3", "space_group": "Pmm2", "property": "plasma frequency and Fermi velocity", "method": {"name": "r²SCAN", "program": "The DFT code and BoltzTraP2 26.3.1", "known_error": "In our tests on 28 metals, its plasma frequencies missed the measured ones by 13% in the median and were mostly too high, most of all in the magnets Fe and FeSn, at 1.7 and 2.6 times the measured."}, "notes": ["BoltzTraP2 interpolated the bands from 403 irreducible k-points. The sums over the Fermi surface are at 300 K, without spin–orbit coupling. The plasma frequency is Drude's, unscreened. All electrons are taken to have one mean free path λ, which isn't calculated. Correlations that make electrons heavier are left out."], "structure": {"cell": {"a": 4.37, "b": 4.721, "c": 11.389}, "sites": [["Ca", "1a", 0, 0, 0], ["Ca", "1b", 0, 0.5, 0.4868], ["Ca", "1c", 0.5, 0, 0.7186], ["Ca", "1d", 0.5, 0.5, 0.2243], ["Ga", "1a", 0, 0, 0.2773], ["Sn", "1b", 0, 0.5, 0.7738], ["Sn", "1c", 0.5, 0, 0.4304], ["Sn", "1d", 0.5, 0.5, 0.9404]], "relaxed_in": "r²SCAN", "starting_structure": "a calculated one from the Materials Project"}, "values": {"plasma_frequency_eV": 2.37, "rms_fermi_velocity_1e5_m_per_s": 5.14, "resistivity_times_mean_free_path_1e-16_ohm_m2": 48.0, "lowest_plasma_frequency_eV": 0.98, "highest_plasma_frequency_eV": 3.47, "resistivity_times_mean_free_path_along_best_axis_1e-16_ohm_m2": 24.3, "resistivity_times_mean_free_path_along_worst_axis_1e-16_ohm_m2": 198}, "ground_state": {"method": "r²SCAN", "program": "dft", "energy_above_hull_meV_per_atom": 7, "magnetic_order": "none"}, "notes_on_the_results": {"notes": ["The plasma frequency is 3.47 eV along b, 1.96 along a and 0.98 along c, with a root mean square of 2.37. On their own k-mesh, these sums have 0.24 states per eV and atom at the Fermi level.", "The resistivity times λ is 24.3 × 10⁻¹⁶ Ω m² along b, 61.8 along a and 198 along c, with a harmonic mean of 48.0."]}, "run_times": {"this_property": ["r²SCAN single point with band energies (8 atoms, 196 k-points, bands at 64 k-points): 30 s on 4 vCPUs (AMD EPYC).", "r²SCAN single point with band energies, 4 runs (8 atoms, 196 k-points): from 13 s (bands at 168 k-points) to 32 s (bands at 403 k-points) on 16 vCPUs, summing to 79 s.", "BoltzTraP2, band interpolation and Boltzmann transport, 3 runs (8 atoms, 5 bands): from 2 s (64 irreducible k-points) to 3 s (403 irreducible k-points) on 4 vCPUs (AMD EPYC), summing to 8 s.", "Together these used 24 vCPU-minutes."]}}